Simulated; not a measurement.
{"formula": "TaNiAu2", "space_group": "P4mm", "property": "electric field gradients and quadrupole couplings", "method": {"name": "r²SCAN", "program": "our DFT code", "known_error": "These runs use's own PAW data, which differ from the ground state's."}, "notes": ["The gradients are for atoms at rest. Vzz is the tensor's principal value of largest size. A coupling is the size of eQVzz/h, for the isotope's tabulated quadrupole moment Q (Stone, IAEA, INDC(NDS)-0833, 2021). A site's number counts its element's sites in the structure's order.", "Spin–orbit coupling is left out, which can move the gradients at and beside Ta and Au. In our tests it moved some heavy elements' by next to nothing, and Bi's in Bi₂Se₃ by over half."], "caution": "Some of these results are doubtful; see the notes after them.", "values": {"sites": {"Ta": {"Vzz_1e21_V_per_m2": 10.0, "asymmetry": 0.0, "isotope": "181Ta", "quadrupole_coupling_size_MHz": 770, "highest_NQR_line_MHz": 165}, "Ni": {"Vzz_1e21_V_per_m2": -1.22, "asymmetry": 0.0, "isotope": "61Ni", "quadrupole_coupling_size_MHz": 4.78, "highest_NQR_line_MHz": 2.39}, "Au1": {"Vzz_1e21_V_per_m2": 7.82, "asymmetry": 0.0, "Vzz_axis": "along c", "isotope": "197Au", "quadrupole_coupling_size_MHz": 103, "highest_NQR_line_MHz": 51.7}, "Au2": {"Vzz_1e21_V_per_m2": -3.99, "asymmetry": 0.0, "Vzz_axis": "along c", "isotope": "197Au", "quadrupole_coupling_size_MHz": 52.7, "highest_NQR_line_MHz": 26.4}}}, "structure": {"cell": {"a": 2.876, "c": 7.606}, "sites": [["Ta", "1a", 0, 0, 0], ["Ni", "1b", 0.5, 0.5, 0.2163], ["Au", "1a", 0, 0, 0.4459], ["Au", "1b", 0.5, 0.5, 0.7297]], "relaxed_in": "r²SCAN", "starting_structure": "a calculated one from the Alexandria database"}, "ground_state": {"method": "r²SCAN", "program": "our DFT code", "energy_above_hull_meV_per_atom": 90, "magnetic_order": "none"}, "notes_on_the_results": {"notes": ["By Löwdin's projections in our DFT code, Au1's d orbitals hold 9.74 electrons, and dxy + dx²−y² − (dxz + dyz)/2 − dz² is +0.02, with z along the axis of Vzz; Au2's d orbitals hold 9.62 electrons, and dxy + dx²−y² − (dxz + dyz)/2 − dz² is +0.03, with z along the axis of Vzz. These counts move charge from anions to cations, so they compare only between sites with like neighbours, and to about 0.03 electron. A positive imbalance makes Vzz more positive, but uneven p orbitals, which aren't counted, often outweigh it.", "The gradient at Au1 and Au2 is less sure than the known error says. Those of linear gold(I) were 11 to 38% too small, and those of square-planar gold(III) up to 1.9 mm/s off, most of all where the measured one is near zero.", "The gradient at Ni is less sure than the known error says. In our repeats of gradients over 0.3 × 10²¹ V/m² that passed our other checks, our DFT code's and VASP's sizes differed by over a quarter at 17 of 48 sites of Ni, against 4% of the sites of most other elements.", "At Ta and Ni, a coarser mesh of k-points may change the gradient by up to a quarter, or by 0.04 × 10²¹ V/m² where it is small."]}, "run_times": {"this_property": ["Our DFT code, r²SCAN single point with electric field gradients (4 atoms, 15,680 k-points): 3.0 min on 4 vCPUs (Intel Xeon).", "Our DFT code, r²SCAN single point with electric field gradients on a coarser k-mesh as a check (4 atoms, 6,174 k-points): 95 s on 4 vCPUs (Intel Xeon).", "Our DFT code, r²SCAN single point (4 atoms, 3,380 k-points): 44 s on 4 vCPUs (AMD EPYC).", "Together these used 21 vCPU-minutes."]}}